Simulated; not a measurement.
{"formula": "Sr2Ni3", "space_group": "P-3m1", "property": "relaxed structure and formation energy", "method": {"name": "r²SCAN+rVV10", "program": "dft", "known_error": "On layered crystals in our tests, it missed measured formation enthalpies by 0.08 eV per atom and volumes by 1.9% on average. Its competing phases and elements may have used one too. Put on one zero, their energies agreed within 0.13 meV per atom in nine of ten, but about one magnetic run in fifty ended in another state."}, "notes": ["A learned potential took the relaxation's first steps, and DFT finished it. No distortion of lower symmetry was looked for, except any that an order of spins or orbitals brings, so the crystal may be unstable against one.", "The hull is built from a list of measured and predicted phases of these elements, in the same method. Most of those were relaxed by a learned potential and then loosely by DFT, which in a few left the potential's cell as it was.", "In our tests the cohesive energies of 22 transition metals missed by 0.4 eV per atom on average, and a compound carries its elements' errors in proportion.", "The states at the Fermi level are averaged over about 0.1 eV.", "A label such as Ni1 counts that element's sites, in the structure's order.", "Our list of phases has no other structure of this formula, so none was compared."], "caution": "Some of these results are doubtful; see the notes after them.", "values": {"formation_energy_eV_per_atom": -0.024, "energy_above_hull_meV_per_atom": 0, "cohesive_energy_eV_per_atom": 3.75, "band_gap_eV": 0.0, "states_at_fermi_level_per_eV_per_atom": 0.64, "unenhanced_sommerfeld_coefficient_mJ_per_K2_per_mol_of_atoms": 1.51, "density_g_per_cm3": 4.74, "volume_Å3_per_atom": 24.63, "magnetic_order": "ferromagnetic", "kind_of_order_is_decided_in_this_method": false, "net_moment_μB_per_formula_unit": 0.59, "dimensions_of_bonding": 2, "is_polar": false, "nearest_neighbours_Å": {"Ni–Ni": 2.37, "Sr–Ni": 2.74}, "neighbours": {"Sr": "7 Ni (1 at 2.74, 3 at 3.12 and 3 at 3.36 Å)", "Ni1": "6 Ni at 2.37 Å and 6 Sr at 3.36 Å [distorted icosahedron]", "Ni2": "6 Ni (3 at 2.37 and 3 at 2.44 Å) and 4 Sr (1 at 2.74 and 3 at 3.12 Å)"}, "lowest_mixture_of_other_formulas": [{"formula": "SrNi", "space_group": "P6_3/mmc", "share_of_atoms": 0.8, "formation_energy_eV_per_atom": -0.012, "structure_is_from": "OQMD"}, {"formula": "Ni", "share_of_atoms": 0.2}], "energy_above_that_mixture_meV_per_atom": -14}, "structure": {"cell": {"a": 4.058, "c": 8.637}, "sites": [["Sr", "2d", "1/3", "2/3", 0.2785], ["Ni", "1a", 0, 0, 0], ["Ni", "2d", "1/3", "2/3", 0.9607]], "relaxed_in": "r²SCAN+rVV10", "before_relaxation": {"source": "a calculated one from the Open Quantum Materials Database", "space_group": "P-3m1", "cell": {"a": 4.097, "c": 8.611}, "sites": [["Sr", "2d", "1/3", "2/3", 0.2824], ["Ni", "1a", 0, 0, 0], ["Ni", "2d", "1/3", "2/3", 0.9582]]}}, "notes_on_the_results": {"notes": ["The strongest bonds, judged by their lengths, form layers, and the shortest contact between those is Sr–Sr at 4.49 Å.", "The formation energy is relative to fcc Sr (ferromagnetic in r²SCAN+rVV10, unlike the real metal; the moments lower that metal by about 8 meV per Sr atom) and ferromagnetic fcc Ni.", "The relaxed crystal is itself among the listed phases, one from OQMD.", "The magnetic order is undecided, since the lowest states are too close to rank with confidence. DFT often gives a metal weak moments that the real one lacks, so this one's may not be real.", "The Sr–Sr contact of 4.49 Å isn't counted as a bond, but is at most 5% longer than the bonds in Sr metal, so the crystal's bonding may well be three-dimensional after all."]}, "run_times": {"relaxation_and_ground_state": ["The learned potential PET-OMat, first guess at the structure, which DFT may not use (5 atoms): 10 s on 4 vCPUs (Intel Xeon).", "r²SCAN+rVV10 single point, 11 runs: from 7 s (5 atoms, 300 k-points, light settings) to 20 s (10 atoms, 150 k-points, spin-polarised, light settings) on 4 vCPUs (AMD EPYC), summing to 2.4 min.", "r²SCAN+rVV10 single point, 5 runs (10 atoms, 200 k-points, spin-polarised, light settings): 11 to 16 s each on 16 vCPUs (AMD EPYC), summing to 67 s.", "r²SCAN+rVV10 relaxation, 6 runs (5 atoms): from 9 s (405 k-points, 5 steps) to 27 s (882 k-points, spin-polarised, 6 steps) on 16 vCPUs (AMD EPYC), summing to 86 s.", "r²SCAN+rVV10 single point with band energies (5 atoms, 882 k-points, bands at 202 k-points, spin-polarised): 18 s on 16 vCPUs (AMD EPYC).", "Together these used 56 vCPU-minutes."]}}